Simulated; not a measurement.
{"formula": "Ti3Cu3N", "space_group": "Fd-3m", "property": "magnetic ground state among collinear orders", "method": {"name": "r²SCAN", "program": "dft", "known_error": "On metals with no moment on V to Ni or in an f shell in our tests, it told rightly whether a magnet has a net moment or is an antiferromagnet in 4 of 7, gave moments to 7 of 18 that have no magnetic order, and made weak magnets' moments several times too large. Its competing phases and elements may have used any of our builds. Put on one zero, their energies agreed within 0.13 meV per atom in nine of ten, but about one magnetic run in fifty ended in another state."}, "notes": ["The moments are spins alone, and a site's is that within a sphere whose radius is about 0.4 of its atom's shortest bond.", "The polarisation is averaged over about 0.1 eV."], "caution": "Some of these results are doubtful; see the notes after them.", "values": {"magnetic_order": "ferromagnetic", "kind_of_order_is_decided_in_this_method": false, "net_moment_μB_per_formula_unit": 0.6, "magnetisation_T": 0.081, "site_moments_μB": {"Ti": 0.11}, "spin_polarisation_at_fermi_level_percent": 33, "list_of_orders": [{"order": "parallel spins", "energy_meV_per_magnetic_atom": -0.9}, {"order": "no moments", "energy_meV_per_magnetic_atom": 0}]}, "structure": {"origin_choice": 2, "cell": {"a": 11.152}, "sites": [["Ti", "48f", 0.4384, 0.125, 0.125], ["Cu", "16c", 0, 0, 0], ["Cu", "32e", 0.2086, 0.2086, 0.2086], ["N", "16d", 0.5, 0.5, 0.5]], "relaxed_in": "r²SCAN", "starting_structure": "a calculated one from the Alexandria database"}, "ground_state": {"method": "r²SCAN", "program": "dft", "energy_above_hull_meV_per_atom": 0}, "notes_on_the_results": {"notes": ["By their coarse meshes of k-points, the list's energies can be several meV off.", "The magnetic order is undecided, since the lowest states are too close to rank with confidence. One of them has no moments, and the values are for another. The pairs that N bridges at over 140° are Ti–N–Ti at 4.18 Å (180°). DFT often gives a metal weak moments that the real one lacks, so this one's may not be real.", "This is the lowest state found from eight collinear starts. The list's distances and energies, per Ti, are from rougher runs with fewer k-points, on the structure relaxed from parallel spins. With the full k-points, and relaxed only where that promised a gain, the best other state lies 1.3 meV per Ti higher."]}}